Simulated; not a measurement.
{"formula": "AgBi2US6", "space_group": "R3", "property": "band gap", "method": {"name": "HSE06, without phonons or spin–orbit coupling", "program": "dft", "known_error": "We have no test on such magnets, and in our tests on four magnetic dioxides of actinides HSE06 missed the measured gap by 0.3 eV on average."}, "notes": ["Whether the gap is direct is judged in the zone of the magnetic cell, which is twice as large as the crystal's primitive cell and folds its bands.", "Spin–orbit coupling, which is left out, may narrow this gap.", "In our tests on 266 insulators with bismuth, it took 0.45 eV off the gap in the median, and up to 1.7.", "HSE06 with spin–orbit coupling isn't set up here for magnets.", "The remaining notes are on the crystal's structure and ground state.", "A partly filled 5f shell has several states in r²SCAN, and a calculation can end in one that is up to 0.1 eV per atom above the lowest, with another gap and another ranking of the magnetic orders.", "The ground state's moments on uranium are the spins alone, without the orbital moments that spin–orbit coupling brings. The real moments on uranium, and their order, may be quite different, or they may vanish.", "r²SCAN puts the filled 5f levels of uranium too high and the empty ones too low, so the real gap may be much wider than r²SCAN's.", "The ground state's two gaps alone don't show whether spin–orbit coupling has inverted the bands.", "r²SCAN+rVV10 can choose the wrong magnetic order, or give one to a crystal that really has none."], "values": {"band_gap_eV": 2.18, "gap_type": "indirect", "least_direct_gap_eV": 2.31, "band_gap_with_spin_orbit_eV": null}, "structure": {"cell": {"a": 6.936, "c": 18.153}, "sites": [["Ag", "3a", 0, 0, 0], ["Bi", "3a", 0, 0, 0.208], ["Bi", "3a", 0, 0, 0.7168], ["U", "3a", 0, 0, 0.5187], ["S", "9b", 0.0076, 0.6287, 0.7762], ["S", "9b", 0.0166, 0.3035, 0.6103]], "relaxed_in": "r²SCAN+rVV10", "starting_structure": "a calculated one from the Alexandria database"}, "ground_state": {"method": "r²SCAN+rVV10", "program": "dft", "energy_above_hull_meV_per_atom": 48, "band_gap_eV": 1.41, "band_gap_with_spin_orbit_eV": 0.96, "magnetic_order": "antiferromagnetic"}, "run_times": {"this_property": ["HSE06 single point with band energies (20 atoms, 16 k-points, bands at 2 k-points, spin-polarised): 4.3 min on 16 vCPUs (AMD EPYC).", "HSE06 single point with band energies (20 atoms, 16 k-points, bands at 2 k-points, spin-polarised): 2.5 min on 32 vCPUs (Intel Xeon).", "PBEsol+U single point, 2 runs (20 atoms, 16 k-points, spin-polarised): 27 s to 5.1 min each on 4 vCPUs (Intel Xeon).", "PBEsol+U search for the lowest filling of the orbitals (20 atoms, 16 k-points, spin-polarised, light settings): 2.5 min on 4 vCPUs (Intel Xeon).", "Together these used 3.0 vCPU-hours."]}}